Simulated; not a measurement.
{"formula": "Ca2Ga3Si", "space_group": "Cm", "property": "plasma frequency and Fermi velocity", "method": {"name": "r²SCAN", "program": "The DFT code and BoltzTraP2 26.3.1", "known_error": "In our tests on 28 metals, its plasma frequencies missed the measured ones by 13% in the median and were mostly too high, most of all in the magnets Fe and FeSn, at 1.7 and 2.6 times the measured."}, "notes": ["BoltzTraP2 interpolated the bands from 1224 irreducible k-points. The sums over the Fermi surface are at 300 K, without spin–orbit coupling. The plasma frequency is Drude's, unscreened. All electrons are taken to have one mean free path λ, which isn't calculated. Correlations that make electrons heavier are left out."], "structure": {"cell": {"a": 10.808, "b": 4.27, "c": 7.074, "beta": 130.17}, "sites": [["Ca", "2a", 0, 0, 0], ["Ca", "2a", 0.1255, 0, 0.6194], ["Ga", "2a", 0.3903, 0, 0.2201], ["Ga", "2a", 0.7184, 0, 0.0158], ["Ga", "2a", 0.7322, 0, 0.4029], ["Si", "2a", 0.4104, 0, 0.609]], "relaxed_in": "r²SCAN", "starting_structure": "a calculated one from the Alexandria database"}, "values": {"plasma_frequency_eV": 3.71, "rms_fermi_velocity_1e5_m_per_s": 5.65, "resistivity_times_mean_free_path_1e-16_ohm_m2": 21.3, "lowest_plasma_frequency_eV": 3.21, "highest_plasma_frequency_eV": 4.19, "resistivity_times_mean_free_path_along_best_axis_1e-16_ohm_m2": 18.3, "resistivity_times_mean_free_path_along_worst_axis_1e-16_ohm_m2": 24.9}, "ground_state": {"method": "r²SCAN", "program": "dft", "energy_above_hull_meV_per_atom": 89, "magnetic_order": "none"}, "notes_on_the_results": {"notes": ["The plasma frequency is 4.19 eV at 5° from the normal to the bc plane, 3.67 along b and 3.21 at 5° from c, with a root mean square of 3.71. On their own k-mesh, these sums have 0.34 states per eV and atom at the Fermi level.", "The resistivity times λ is 18.3 × 10⁻¹⁶ Ω m² at 9° from the normal to the bc plane, 21.7 along b and 24.9 at 9° from c, with a harmonic mean of 21.3.", "The remaining notes are on the crystal's structure and ground state.", "Another structure of this formula, one from Alexandria in space group Pmm2, lies 89 meV per atom below the crystal."]}, "run_times": {"this_property": ["r²SCAN single point with band energies (6 atoms, 360 k-points, bands at 163 k-points): 30 s on 4 vCPUs (Intel Xeon).", "r²SCAN single point with band energies, 4 runs (6 atoms, 360 k-points): from 9 s to 29 s (both of those: bands at 320 k-points) on 16 vCPUs, summing to 71 s.", "BoltzTraP2, band interpolation and Boltzmann transport, 3 runs (6 atoms, 4 bands): from 4 s (163 irreducible k-points) to 9 s (1,224 irreducible k-points) on 4 vCPUs (AMD EPYC), summing to 18 s.", "Together these used 22 vCPU-minutes."]}}